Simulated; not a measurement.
{"formula": "Ti12Sn3Bi", "space_group": "Pmmm", "property": "a calculation that gave no result", "of": {"calculation": "magnetocrystalline anisotropy", "settings": {"functional": "r2SCAN", "self-consistent": false}}, "method": {"name": "magnetocrystalline anisotropy, for the crystal as relaxed in r²SCAN", "program": "dft"}, "notes": ["The remaining notes are on the crystal's structure and ground state.", "r²SCAN can give a metal moments that are too large, or that the real one lacks, and can choose the wrong order."], "structure": {"cell": {"a": 5.281, "b": 5.282, "c": 10.566}, "sites": [["Ti", "2i", 0.2505, 0, 0], ["Ti", "2j", 0.2444, 0, 0.5], ["Ti", "2r", 0, 0.5, 0.1252], ["Ti", "2r", 0, 0.5, 0.3731], ["Ti", "4v", 0.5, 0.2477, 0.2468], ["Sn", "1f", 0.5, 0.5, 0], ["Sn", "2q", 0, 0, 0.2499], ["Bi", "1h", 0.5, 0.5, 0.5]], "relaxed_in": "r²SCAN", "starting_structure": "a calculated one from the Alexandria database"}, "ground_state": {"method": "r²SCAN", "program": "dft", "energy_above_hull_meV_per_atom": 2, "magnetic_order": "ferromagnetic"}, "notes_on_the_results": {"notes": ["The anisotropy is not settled, since the spins' response to spin–orbit coupling could not be solved."]}, "run_times": {"this_calculation": ["r²SCAN single point with force-theorem magnetic anisotropy, stopped by an error (16 atoms, 128 k-points, spin-polarised): 14 min on 16 vCPUs (Intel Xeon)."]}}